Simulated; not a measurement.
{"formula": "CaO", "space_group": "Pm-3m", "property": "phonon spectrum", "method": {"name": "harmonic phonons by finite displacements in r²SCAN", "program": "Our DFT code for the forces and phonopy 4.13 for the interpolation, with our own scripts for the force constants and sums", "known_error": "In our tests of r²SCAN, 11 of 136 crystals with a measured structure had an imaginary mode, and in 7 crystals whose lowest mode was at 20i to 73i cm⁻¹, VASP's lay within 9 cm⁻¹ of it."}, "notes": ["The force constants are from frozen waves at 19 distinct wavevectors, on a superlattice that is at least 20 Å across.", "The LO–TO splitting is from Born charges and ε∞ found by perturbation theory in our DFT code with r²SCAN.", "The optical frequencies at Γ are without the shift of the longitudinal modes.", "The zone's boundary is listed only where a wave doubles the cell.", "The dispersion's lines are in the reciprocal axes of the conventional cell, and run from Γ up to the wave that doubles the primitive cell. A point with * is interpolated, which is least sure for the lowest branches, and can make a real mode imaginary. At ζ = 0 the longitudinal modes have their shift for that direction.", "A negative frequency is an imaginary one.", "The remaining notes are on the crystal's structure and ground state.", "The gap in r²SCAN is typically 20 to 30% too narrow, by our tests."], "caution": "Some of these results are doubtful; see the notes after them.", "values": {"has_imaginary_modes": true, "most_imaginary_frequency_cm-1": -128, "most_imaginary_at": "M", "highest_frequency_cm-1": 540, "optical_frequencies_at_gamma_cm-1": [153, 153, 153], "highest_longitudinal_frequency_at_gamma_cm-1": 540, "frequencies_at_zone_boundary_cm-1": {"M": [-128, -89, 278, 278, 404, 404], "X": [-73, -73, 161, 161, 392, 505], "R": [255, 255, 255, 401, 401, 401]}, "dispersion_cm-1": {"(ζ, 0, 0)": {"ζ = 0": [0, 0, 0, 153, 153, 540], "ζ = 1/8*": [-20, -20, 142, 153, 153, 540], "ζ = 1/4": [-44, -44, 154, 154, 265, 532], "ζ = 3/8*": [-65, -65, 158, 158, 354, 517], "ζ = 1/2": [-73, -73, 161, 161, 392, 505]}, "(ζ, ζ, 0)": {"ζ = 0": [0, 0, 0, 153, 153, 540], "ζ = 1/8": [-34, 129, 135, 151, 212, 524], "ζ = 1/4": [-82, 130, 210, 233, 315, 482], "ζ = 3/8": [-116, 40, 260, 274, 382, 430], "ζ = 1/2": [-128, -89, 278, 278, 404, 404]}, "(ζ, ζ, ζ)": {"ζ = 0": [0, 0, 0, 153, 153, 540], "ζ = 1/8*": [122, 122, 124, 214, 214, 510], "ζ = 1/4": [192, 192, 197, 316, 316, 439], "ζ = 3/8*": [238, 238, 242, 380, 380, 392], "ζ = 1/2": [255, 255, 255, 401, 401, 401]}}, "density_of_states": {"bin_width_cm-1": 40, "percent_of_modes": [1, 3, 5, 9, 11, 11, 13, 7, 7, 8, 7, 5, 4, 1], "percent_imaginary": 8.4}, "mean_frequency_cm-1": null, "zero_point_energy_meV_per_atom": null, "vibrational_entropy_J_per_K_mol_atoms": null, "isochoric_heat_capacity_J_per_K_mol_atoms": null}, "measured": ["Measured on CaO (Fm-3m): highest zone-centre phonon 311 cm⁻¹.", "Measured on CaO (Fm-3m): highest zone-centre phonon 295 cm⁻¹ (infrared dielectric response).", "Measured on CaO (Fm-3m): zone-centre LO phonon 585 cm⁻¹.", "Measured on CaO (NaCl type, Fm-3m): zone-centre LO phonon 557 cm⁻¹."], "structure": {"cell": {"a": 2.903}, "sites": [["Ca", "1a", 0, 0, 0], ["O", "1b", 0.5, 0.5, 0.5]], "relaxed_in": "r²SCAN", "starting_structure": "a calculated one from the Materials Cloud three-dimensional crystals database, as copied in the data set Massive Atomic Diversity"}, "ground_state": {"method": "r²SCAN", "program": "our DFT code", "energy_above_hull_meV_per_atom": 477, "magnetic_order": "none"}, "notes_on_the_results": {"notes": ["There are imaginary modes at 9 of the 19 wavevectors that were calculated. The lowest calculated mode is 128i cm⁻¹ at M. It has 100% of its kinetic energy on Ca. Ca moves furthest. So the crystal would distort at 0 K, unless zero-point motion prevents it. Heat can make such a structure stable, which harmonic phonons can't show.", "The sums over the modes don't count as values, since they need every mode to be real. With every imaginary mode, which is 8.4% of all, taken as a real one of the same size, the sums over the zone give a mean frequency of 254 cm⁻¹, a zero-point energy of 47.3 meV per atom, and at 298 K an entropy of 26.3 and a heat capacity of 21.6 J/(K·mol of atoms).", "The remaining notes are on the crystal's structure and ground state.", "The crystal lies 477 meV per atom above another structure of this formula, a measured one (COD 9006712) in space group Fm-3m."]}, "run_times": {"this_property": ["Our DFT code, r²SCAN single point, 12 runs: from 5 s (2 atoms, 1,024 k-points) to 25 s (8 atoms, 256 k-points) on 4 vCPUs (AMD EPYC), summing to 3.2 min.", "Our DFT code, r²SCAN single point, 16 runs (16 atoms, 128 k-points): 10 to 15 s each on 16 vCPUs (AMD EPYC), summing to 3.4 min.", "Our DFT code, r²SCAN DFPT permittivity and Born charges with their ground state (2 atoms, 500 k-points, further k-points of its own for the field's response): 8 s on 4 vCPUs (AMD EPYC).", "phonopy, phonon spectrum and thermal properties from given force constants (2 atoms): 2 s on 4 vCPUs (AMD EPYC).", "phonopy, phonon density of states from given force constants (2 atoms): 6 s on 4 vCPUs (AMD EPYC).", "phonopy, phonon dispersion from given force constants (2 atoms): 2 s on 4 vCPUs (AMD EPYC).", "Together these used 68 vCPU-minutes."]}}